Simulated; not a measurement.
{"formula": "Y3GaO6", "space_group": "Cmc2_1", "property": "vacancy", "of": {"defect": "Ga vacancy", "charge": 0}, "method": {"name": "r²SCAN supercell, relaxed in a fixed cell", "program": "dft", "known_error": "In 25 pure metals the vacancy's energy was 0.3 eV from the measured one on average and up to 1.1 eV off, and five vacancies other than O's in compounds with a gap were 0.2 to 1.1 eV too low; no alloy or metallic compound was checked, and of magnetic compounds only two oxides, whose O vacancies were 0.3 and 0.9 eV too high."}, "notes": ["It is in a supercell of 80 atoms that repeats every 10.4 Å.", "In the compound the chemical potential of Ga is at most its element's, and wherever it is lower, the vacancy costs less by as much.", "Only the neutral defect was calculated, though in a crystal with a gap a charged one may cost less.", "The remaining notes are on the crystal's structure and ground state.", "The gap in r²SCAN is typically 20 to 30% too narrow, by our tests."], "caution": "Some of these results are doubtful; see the notes after them.", "values": {"formation_energy_with_its_atom_put_in_its_element_eV": 8.45, "the_same_with_no_atom_moved_eV": 9.59, "element_as": "α-Ga (space group Cmce)", "change_of_net_moment_muB": 1.0}, "structure": {"cell": {"a": 8.845, "b": 11.095, "c": 5.403}, "sites": [["Y", "4a", 0, 0.1023, 0], ["Y", "8b", 0.1933, 0.3946, 0.0466], ["Ga", "4a", 0, 0.3068, 0.5785], ["O", "4a", 0, 0.2849, 0.2419], ["O", "4a", 0, 0.4601, 0.7219], ["O", "8b", 0.1575, 0.2361, 0.7564], ["O", "8b", 0.1604, 0.0166, 0.2742]], "relaxed_in": "r²SCAN", "starting_structure": "a calculated one from the Materials Project"}, "ground_state": {"method": "r²SCAN", "program": "dft", "energy_above_hull_meV_per_atom": 1, "magnetic_order": "none"}, "notes_on_the_results": {"notes": ["Relaxing moves the nearest atoms: 4 O by between 0.91 Å inwards and 0.36 Å outwards. That counts only the distance from the site, and the whole move is up to 1.44 Å. The distances that shorten by 0.4 Å or more, to under 3.6 Å, are 1 O–O from 2.85 to 1.36 Å, 1 O–Y from 4.24 to 3.18 Å, 1 O–Y from 4.87 to 3.55 Å and 1 O–O from 4.50 to 3.56 Å.", "The crystal's gap in r²SCAN is 4.42 eV, and the vacancy leaves 2.0 electrons in it, about 0.3 eV above the valence band, and 1.0 empty states in it, about 1.4 eV above the valence band. Further filled levels lie up to about 0.1 eV above the valence band.", "Many real oxides, nitrides and halides trap a hole on one or two anions beside a cation's vacancy, and a functional without exact exchange tends to spread it. So such a vacancy's empty levels may lie much deeper in the gap, and nothing here shows that it is a shallow acceptor.", "A learned potential (PET-OMat) gave DFT its first guess. It also pushed the atoms around this vacancy to look for other minima, and the lowest that it reached in that way led DFT to the form that counts. Such a search can miss a still lower one. Four further starting structures for DFT had a new bond between two of the vacancy's anions. Those gave no clearly lower form. Also relaxed: the same site from a starting structure with bonded anions, 0.17 eV higher (its largest move is O's 1.94 Å, its shortest new contact is O–O at 1.35 Å and its highest filled level lies about 0.4 eV above the valence band); the same site from a starting structure with bonded anions, 0.32 eV higher (its largest move is O's 0.76 Å, its shortest new contact is O–O at 1.34 Å and its highest filled level lies about 0.3 eV above the valence band); the same site from a starting structure with bonded anions, 0.43 eV higher (its largest move is O's 2.01 Å, its shortest new contact is O–O at 1.35 Å and its highest filled level lies about 0.5 eV above the valence band); the same site from its first guess, 0.61 eV higher."]}, "run_times": {"this_property": ["The learned potential PET-OMat, relaxations of a supercell with a vacancy (79 atoms, 1 defect position): 85 s on 16 vCPUs (AMD EPYC).", "r²SCAN relaxation in a fixed cell, 15 runs (8 k-points): from 39 s (79 atoms, 6 steps) to 3.8 min (79 atoms, spin-polarised, 16 steps) on 16 vCPUs (AMD EPYC), summing to 23 min.", "r²SCAN single point, 16 runs (79 atoms, spin-polarised): from 39 s (8 k-points) to 95 s (16 k-points) on 16 vCPUs (AMD EPYC), summing to 15 min.", "r²SCAN single point, 2 runs (20 atoms): 13 s (32 k-points) and 15 s (64 k-points) on 4 vCPUs (AMD EPYC).", "Together these used 10 vCPU-hours.", "Its runs, timed or not, include those on the perfect crystal, but not any shared ones behind its element's energy."]}}